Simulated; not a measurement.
{"formula": "C15H14O2S", "space_group": "P-1", "property": "electric field gradients and quadrupole couplings", "method": {"name": "r²SCAN+rVV10", "program": "dft", "known_error": "In our tests on 74 crystals, 83 quadrupole couplings of various elements lay typically 10% from the measured ones, and within 25% four times in five, though small ones can be far off."}, "notes": ["The gradients are for atoms at rest. Vzz is the tensor's principal value of largest size. A coupling is the size of eQVzz/h, for the isotope's tabulated quadrupole moment Q (Stone, IAEA, INDC(NDS)-0833, 2021). A site's number counts its element's sites in the structure's order.", "Our tests had no ²H. Where water or a CH₃, NH₃ or NH₄ group turns, a measured coupling is an average, and can be far smaller.", "The remaining notes are on the crystal's structure and ground state.", "In a crystal of molecules, the gap in r²SCAN+rVV10 was typically 35 to 45% narrower than by G₀W₀ in our tests."], "values": {"sites": {"C1": {"Vzz_1e21_V_per_m2": 2.12, "asymmetry": 0.25}, "C2": {"Vzz_1e21_V_per_m2": 3.19, "asymmetry": 0.18}, "C3": {"Vzz_1e21_V_per_m2": 2.98, "asymmetry": 0.31}, "C4": {"Vzz_1e21_V_per_m2": 1.92, "asymmetry": 0.3}, "C5": {"Vzz_1e21_V_per_m2": 1.78, "asymmetry": 0.38}, "C6": {"Vzz_1e21_V_per_m2": -3.46, "asymmetry": 0.3}, "C7": {"Vzz_1e21_V_per_m2": 3.88, "asymmetry": 0.35}, "C8": {"Vzz_1e21_V_per_m2": 2.25, "asymmetry": 0.47}, "C9": {"Vzz_1e21_V_per_m2": 4.32, "asymmetry": 0.38}, "C10": {"Vzz_1e21_V_per_m2": 2.03, "asymmetry": 0.14}, "C11": {"Vzz_1e21_V_per_m2": 0.93, "asymmetry": 0.2}, "C12": {"Vzz_1e21_V_per_m2": 1.33, "asymmetry": 0.11}, "C13": {"Vzz_1e21_V_per_m2": -2.17, "asymmetry": 0.48}, "C14": {"Vzz_1e21_V_per_m2": -2.46, "asymmetry": 0.29}, "C15": {"Vzz_1e21_V_per_m2": 1.27, "asymmetry": 0.34}, "H1": {"Vzz_1e21_V_per_m2": 2.94, "asymmetry": 0.07, "isotope": "2H", "quadrupole_coupling_size_MHz": 0.203, "highest_NQR_line_MHz": 0.156}, "H2": {"Vzz_1e21_V_per_m2": 2.91, "asymmetry": 0.05, "isotope": "2H", "quadrupole_coupling_size_MHz": 0.201, "highest_NQR_line_MHz": 0.153}, "H3": {"Vzz_1e21_V_per_m2": 2.88, "asymmetry": 0.07, "isotope": "2H", "quadrupole_coupling_size_MHz": 0.199, "highest_NQR_line_MHz": 0.153}, "H4": {"Vzz_1e21_V_per_m2": 2.74, "asymmetry": 0.04, "isotope": "2H", "quadrupole_coupling_size_MHz": 0.19, "highest_NQR_line_MHz": 0.144}, "H5": {"Vzz_1e21_V_per_m2": 2.87, "asymmetry": 0.08, "isotope": "2H", "quadrupole_coupling_size_MHz": 0.198, "highest_NQR_line_MHz": 0.153}, "H6": {"Vzz_1e21_V_per_m2": 2.79, "asymmetry": 0.04, "isotope": "2H", "quadrupole_coupling_size_MHz": 0.193, "highest_NQR_line_MHz": 0.146}, "H7": {"Vzz_1e21_V_per_m2": 2.74, "asymmetry": 0.03, "isotope": "2H", "quadrupole_coupling_size_MHz": 0.19, "highest_NQR_line_MHz": 0.144}, "H8": {"Vzz_1e21_V_per_m2": 2.97, "asymmetry": 0.15, "isotope": "2H", "quadrupole_coupling_size_MHz": 0.205, "highest_NQR_line_MHz": 0.162}, "H9": {"Vzz_1e21_V_per_m2": 2.93, "asymmetry": 0.08, "isotope": "2H", "quadrupole_coupling_size_MHz": 0.202, "highest_NQR_line_MHz": 0.156}, "H10": {"Vzz_1e21_V_per_m2": 2.81, "asymmetry": 0.04, "isotope": "2H", "quadrupole_coupling_size_MHz": 0.194, "highest_NQR_line_MHz": 0.147}, "H11": {"Vzz_1e21_V_per_m2": 2.95, "asymmetry": 0.07, "isotope": "2H", "quadrupole_coupling_size_MHz": 0.204, "highest_NQR_line_MHz": 0.157}, "H12": {"Vzz_1e21_V_per_m2": 2.8, "asymmetry": 0.05, "isotope": "2H", "quadrupole_coupling_size_MHz": 0.193, "highest_NQR_line_MHz": 0.147}, "H13": {"Vzz_1e21_V_per_m2": 2.78, "asymmetry": 0.03, "isotope": "2H", "quadrupole_coupling_size_MHz": 0.192, "highest_NQR_line_MHz": 0.145}, "H14": {"Vzz_1e21_V_per_m2": 2.72, "asymmetry": 0.02, "isotope": "2H", "quadrupole_coupling_size_MHz": 0.188, "highest_NQR_line_MHz": 0.142}, "O1": {"Vzz_1e21_V_per_m2": 14.5, "asymmetry": 0.42, "Vzz_axis": "at 45° to the line to its nearest atom, an H", "isotope": "17O", "quadrupole_coupling_size_MHz": 8.96, "highest_NQR_line_MHz": 2.6}, "O2": {"Vzz_1e21_V_per_m2": -16.0, "asymmetry": 0.22, "Vzz_axis": "at 89° to its shortest bond (to C)", "isotope": "17O", "quadrupole_coupling_size_MHz": 9.91, "highest_NQR_line_MHz": 2.94}, "S": {"Vzz_1e21_V_per_m2": 15.4, "asymmetry": 0.48, "isotope": "33S", "quadrupole_coupling_size_MHz": 25.8, "highest_NQR_line_MHz": 13.4}}}, "structure": {"cell": {"a": 7.264, "b": 7.734, "c": 12.103, "alpha": 97.98, "beta": 92.53, "gamma": 116.44}, "sites": [["C", "2i", 0.155, 0.048, 0.3537], ["C", "2i", 0.1562, 0.2115, 0.3167], ["C", "2i", 0.1765, 0.9093, 0.2778], ["C", "2i", 0.1818, 0.2365, 0.2063], ["C", "2i", 0.2034, 0.929, 0.165], ["C", "2i", 0.2091, 0.0989, 0.1301], ["C", "2i", 0.2211, 0.7745, 0.0929], ["C", "2i", 0.2579, 0.7581, 0.9843], ["C", "2i", 0.2704, 0.5829, 0.931], ["C", "2i", 0.267, 0.6835, 0.7381], ["C", "2i", 0.2756, 0.7308, 0.5323], ["C", "2i", 0.2843, 0.5575, 0.8098], ["C", "2i", 0.2839, 0.632, 0.6282], ["C", "2i", 0.3166, 0.4078, 0.7512], ["C", "2i", 0.3497, 0.2498, 0.7915], ["H", "2i", 0.135, 0.0294, 0.4402], ["H", "2i", 0.1365, 0.3208, 0.3745], ["H", "2i", 0.1705, 0.7783, 0.304], ["H", "2i", 0.1484, 0.6344, 0.4666], ["H", "2i", 0.183, 0.3632, 0.1769], ["H", "2i", 0.2, 0.6502, 0.1328], ["H", "2i", 0.2064, 0.1389, 0.8147], ["H", "2i", 0.2443, 0.2465, 0.0095], ["H", "2i", 0.2415, 0.8091, 0.7665], ["H", "2i", 0.252, 0.8583, 0.5626], ["H", "2i", 0.2799, 0.8728, 0.9372], ["H", "2i", 0.4046, 0.177, 0.7268], ["H", "2i", 0.4194, 0.7813, 0.4934], ["H", "2i", 0.4632, 0.3107, 0.8662], ["O", "2i", 0.2406, 0.1224, 0.0243], ["O", "2i", 0.269, 0.4594, 0.9873], ["S", "2i", 0.323, 0.4251, 0.6119]], "relaxed_in": "r²SCAN+rVV10", "starting_structure": "a measured one from the Crystallography Open Database"}, "ground_state": {"method": "r²SCAN+rVV10", "program": "dft", "energy_above_hull_meV_per_atom": 173, "magnetic_order": "none"}, "notes_on_the_results": {"notes": ["By Löwdin's projections, O1's p orbital along the axis of Vzz holds 1.34 electrons, and the two across it 1.75 each on average; O2's p orbital along the axis of Vzz holds 1.86 electrons, and the two across it 1.47 each on average. These counts move charge from anions to cations, so they compare only between sites with like neighbours, and to about 0.03 electron. In our tests such counts followed large changes of a gradient, but not always those of about 10%.", "The remaining notes are on the crystal's structure and ground state.", "Its volume ends 8% smaller than in the measured structure from which it began. The calculation leaves out thermal and zero-point expansion."]}, "run_times": {"this_property": ["r²SCAN+rVV10 single point with electric field gradients (64 atoms, 75 k-points): 25 s on 16 vCPUs (AMD EPYC).", "r²SCAN+rVV10 single point (64 atoms, 75 k-points): 46 s on 16 vCPUs (AMD EPYC).", "Together these used 19 vCPU-minutes."]}}